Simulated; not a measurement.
{"formula": "PbNb2F11", "space_group": "Ibam", "property": "orbital make-up of the electronic states", "method": {"name": "r²SCAN, with Löwdin's projections of the states", "program": "our DFT code", "known_error": "In our tests on 61 crystals, our DFT code and VASP agreed within 0.05 eV on a centre and 1 point on a share nine times in ten, but another choice of orbitals often changes a share by 10 to 60% of itself, and typically moves a centre by 0.1 eV, or by 0.3 for an early metal's d and 0.7 for a metal's p."}, "notes": ["Our DFT code projects the states on free atoms' orbitals, made orthogonal by Löwdin's method, and our own script averages over energy, so counts and shares are approximate.", "A shell's centre is the mean energy of the middle 80% of its filled states, over all its element's atoms, and its marks are the means around their 10% and 90% points. Its count includes its share of the bonds, so a formally empty shell has one too.", "What a shell has below the lowest energy that is counted, as in the 2s bands of N, O and F, is left out, so its count can be short.", "Energies are from the Fermi level, and states are counted down to −12 eV, or −17 for Pb 6s. A shell may have gaps between its marks, so its centre is a mean and needn't be a level. Weight in a distant band can pull a mark far out, and the centre too.", "Densities of states are of both spins, and are converged to about 5%, except beside narrow peaks and in dips. Those at the Fermi level are averaged over about 0.1 eV, so beside a steep edge they take in its tail.", "The rest of the states lies in shells that aren't named, such as most elements' outer s, or in no orbital, as between the atoms. Most metals' empty p shells aren't projected on, so their neighbours' counts and shares take in part of that weight.", "These states are calculated without spin–orbit coupling, which would split Pb 6p.", "The remaining notes are on the crystal's structure and ground state.", "Without a U, r²SCAN can turn an insulating oxide or halide with moments into a metal.", "r²SCAN can give a metal moments that are too large, or that the real one lacks, and can choose the wrong order."], "caution": "The crystal's structure or ground state is in some doubt; see the notes after the results.", "values": {"filled_shells": {"Pb 6s": {"electrons_per_atom": 1.9, "centre_eV": -7.46, "lower_mark_eV": -10.3, "upper_mark_eV": -4.3}, "Pb 6p": {"electrons_per_atom": 0.5, "centre_eV": -7.78, "lower_mark_eV": -8.8, "upper_mark_eV": -6.3}, "Nb 4d": {"electrons_per_atom": 2.3, "centre_eV": -7.37, "lower_mark_eV": -9.3, "upper_mark_eV": -0.6}, "F 2p": {"electrons_per_atom": 5.5, "centre_eV": -6.69, "lower_mark_eV": -8.8, "upper_mark_eV": -5.3}}, "states_at_the_fermi_level_per_eV_per_atom": 0.1, "mean_states_per_eV_per_atom_in_ranges_from_the_fermi_level": {"−1.5 to 0 eV": 0.048, "−0.3 to 0 eV": 0.16, "0 to 0.3 eV": 0.22, "0 to 1.5 eV": 0.39}, "shares_at_the_fermi_level_percent": {"Nb 4d": 73, "F 2p": 21, "Pb 6p": 1, "the rest": 5}, "states_at_the_fermi_level_per_eV_per_atom_of_its_element": {"Pb 6s": 0.002, "Pb 6p": 0.015, "Nb 4d": 0.52, "F 2p": 0.027}}, "structure": {"cell": {"a": 7.693, "b": 10.041, "c": 11.391}, "sites": [["Pb", "4a", 0, 0, 0.25], ["Nb", "8j", 0.1308, 0.3206, 0], ["F", "4d", 0.5, 0, 0], ["F", "8j", 0.1347, 0.7175, 0], ["F", "16k", 0.0984, 0.1944, 0.1271], ["F", "16k", 0.2456, 0.0757, 0.3824]], "relaxed_in": "r²SCAN", "starting_structure": "a calculated one from the Alexandria database"}, "ground_state": {"method": "r²SCAN", "program": "our DFT code", "energy_above_hull_meV_per_atom": 35, "magnetic_order": "ferromagnetic", "kind_of_order_is_decided_in_this_method": false}, "notes_on_the_results": {"notes": ["Within 1.5 eV of the Fermi level the density of states, per eV and atom and averaged over about 0.1 eV, is highest (0.64) at +1.00 eV. It stays above half of that from +0.53 to +1.13 eV. Unaveraged, it is under 0.002, as in a gap or a very light band, from about −4.08 to −0.53 eV.", "The remaining notes are on the crystal's structure and ground state.", "The magnetic order is undecided, since the lowest states are too close to rank with confidence."]}, "run_times": {"this_property": ["Our DFT code, r²SCAN single point with density of states (28 atoms, 6×6×6 k-mesh, 11×11×11 k-mesh for the density of states, spin-polarised): 1.9 min on 16 vCPUs (AMD EPYC)."]}}